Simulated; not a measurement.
{"formula": "BaGa2Sn", "space_group": "Pnma", "property": "Bader charges", "method": {"name": "r²SCAN, with Bader's analysis of the density", "program": "our DFT code", "known_error": "In our tests on over 100 crystals, our DFT code's and VASP's mean charges of an element differed by 0.01 e in the median, and by about 0.3 e at most, in perchlorates, where our DFT code's match a calculation with all the electrons."}, "notes": ["Sites are numbered by element in the order of the structure's list, and are given only where an element's atoms differ by 0.05 e or more.", "A Bader charge is not an oxidation state: in a salt it's usually smaller, and in an alloy it also counts how the atoms share the space.", "Our own script averages the atoms' charges, and gives any maximum of the density on a bond between two like atoms of a non-metal or metalloid to those atoms.", "Electrons between the atoms, as in an electride, count as an atom's unless the density has a maximum there.", "The values leave out spin–orbit coupling."], "values": {"mean_charges_e": {"Ba": 1.22, "Ga": -0.43, "Sn": -0.35}, "charges_of_unlike_sites_e": {"Ga1": -0.33, "Ga2": -0.54}, "mean_basin_volumes_Å3": {"Ba": 28.6, "Ga": 24.8, "Sn": 31.1}}, "structure": {"cell": {"a": 7.773, "b": 4.708, "c": 11.934}, "sites": [["Ba", "4c", 0.1317, 0.25, 0.1329], ["Ga", "4c", 0.0324, 0.25, 0.6589], ["Ga", "4c", 0.1899, 0.25, 0.8468], ["Sn", "4c", 0.1444, 0.25, 0.4319]], "relaxed_in": "r²SCAN", "starting_structure": "a calculated one from the Alexandria database"}, "ground_state": {"method": "r²SCAN", "program": "our DFT code", "energy_above_hull_meV_per_atom": 67, "magnetic_order": "none"}, "run_times": {"this_property": ["Our DFT code, r²SCAN single point with Bader charges (16 atoms, 210 k-points): 28 s on 16 vCPUs (AMD EPYC)."]}}